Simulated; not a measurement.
{"formula": "Mg3Ag2Au4", "space_group": "C2/c", "property": "orbital make-up of the electronic states", "method": {"name": "r²SCAN, with Löwdin's projections of the states", "program": "our DFT code", "known_error": "In our tests on 61 crystals, our DFT code and VASP agreed within 0.05 eV on a centre and 1 point on a share nine times in ten, but another choice of orbitals often changes a share by 10 to 60% of itself, and typically moves a centre by 0.1 eV, or by 0.3 for an early metal's d and 0.7 for a metal's p."}, "notes": ["Our DFT code projects the states on free atoms' orbitals, made orthogonal by Löwdin's method, and our own script averages over energy, so counts and shares are approximate.", "A shell's centre is the mean energy of the middle 80% of its filled states, over all its element's atoms, and its marks are the means around their 10% and 90% points. Its count includes its share of the bonds, so a formally empty shell has one too.", "Energies are from the Fermi level, and states are counted down to −12 eV. A shell may have gaps between its marks, so its centre is a mean and needn't be a level. Weight in a distant band can pull a mark far out, and the centre too.", "Densities of states are of both spins, and are converged to about 5%, except beside narrow peaks and in dips. Those at the Fermi level are averaged over about 0.1 eV, so beside a steep edge they take in its tail.", "These states are calculated without spin–orbit coupling, which would split Au 5d."], "caution": "Some of these results are doubtful; see the notes after them.", "values": {"filled_shells": {"Ag 4d": {"electrons_per_atom": 9.9, "centre_eV": -5.17, "lower_mark_eV": -6.3, "upper_mark_eV": -3.7}, "Au 5d": {"electrons_per_atom": 9.8, "centre_eV": -4.85, "lower_mark_eV": -6.3, "upper_mark_eV": -3.3}}, "states_at_the_fermi_level_per_eV_per_atom": 0.26, "mean_states_per_eV_per_atom_in_ranges_from_the_fermi_level": {"−1.5 to 0 eV": 0.26, "−0.3 to 0 eV": 0.24, "0 to 0.3 eV": 0.27, "0 to 1.5 eV": 0.26}, "shares_at_the_fermi_level_percent": {"Au 5d": 9, "Ag 4d": 3, "the rest": 88}, "states_at_the_fermi_level_per_eV_per_atom_of_its_element": {"Ag 4d": 0.038, "Au 5d": 0.054}}, "structure": {"cell": {"a": 13.261, "b": 9.679, "c": 4.988, "beta": 99.11}, "sites": [["Mg", "4e", 0, 0.131, 0.25], ["Mg", "8f", 0.1638, 0.3791, 0.0873], ["Ag", "8f", 0.1114, 0.1189, 0.7988], ["Au", "8f", 0.0545, 0.3706, 0.5293], ["Au", "8f", 0.2239, 0.1286, 0.3455]], "relaxed_in": "r²SCAN", "starting_structure": "a calculated one from the Alexandria database"}, "ground_state": {"method": "r²SCAN", "program": "our DFT code", "energy_above_hull_meV_per_atom": 57, "magnetic_order": "none"}, "notes_on_the_results": {"notes": ["Within 1.5 eV of the Fermi level the density of states, per eV and atom and averaged over about 0.1 eV, is highest (0.31) at −0.95 eV. Within 1.5 eV of the Fermi level it is lowest (0.23) at −0.25 eV.", "The rest of the states lies in shells that aren't named, such as most elements' outer s, or in no orbital, as between the atoms. At the Fermi level it is so large that the named shells are a poor description. Most metals' empty p shells aren't projected on, so their neighbours' counts and shares take in part of that weight."]}, "run_times": {"this_property": ["Our DFT code, r²SCAN single point with density of states (18 atoms, 175 k-points, 1,053-point k-mesh for the density of states): 78 s on 16 vCPUs (Intel Xeon)."]}}